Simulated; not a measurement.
{"formula": "Mn3Sb2", "space_group": "R-3m", "property": "plasma frequency and Fermi velocity", "method": {"name": "r²SCAN", "program": "The DFT code and BoltzTraP2 26.3.1", "known_error": "In our tests on 28 metals, its plasma frequencies missed the measured ones by 13% in the median and were mostly too high, most of all in the magnets Fe and FeSn, at 1.7 and 2.6 times the measured."}, "notes": ["BoltzTraP2 interpolated the bands from 1178 irreducible k-points. The sums over the Fermi surface are at 300 K, without spin–orbit coupling, averaged over magnetic domains. The plasma frequency is Drude's, unscreened. All electrons are taken to have one mean free path λ, which isn't calculated. Correlations that make electrons heavier are left out.", "These are the figures of the magnetic order that is given, and can change much with that order.", "The remaining notes are on the crystal's structure and ground state.", "r²SCAN can give a metal moments that are too large, or that the real one lacks, and can choose the wrong order.", "r²SCAN's large moments on Mn made several metals' volumes over 5% too large in our tests."], "caution": "The crystal's structure or ground state is in some doubt; see the notes after the results.", "structure": {"cell": {"a": 5.726, "c": 20.646}, "sites": [["Mn", "18h", 0.1638, 0.8362, 0.4424], ["Sb", "6c", 0, 0, 0.1119], ["Sb", "6c", 0, 0, 0.3316]], "relaxed_in": "r²SCAN", "starting_structure": "a calculated one from the Alexandria database"}, "values": {"plasma_frequency_eV": 2.12, "rms_fermi_velocity_1e5_m_per_s": 2.72, "resistivity_times_mean_free_path_1e-16_ohm_m2": 32.2, "lowest_plasma_frequency_eV": 1.62, "highest_plasma_frequency_eV": 2.33, "resistivity_times_mean_free_path_along_best_axis_1e-16_ohm_m2": 27.0, "resistivity_times_mean_free_path_along_worst_axis_1e-16_ohm_m2": 52.4}, "ground_state": {"method": "r²SCAN", "program": "dft", "energy_above_hull_meV_per_atom": 89, "magnetic_order": "antiferromagnetic"}, "notes_on_the_results": {"notes": ["The plasma frequency is 2.33 eV in the ab plane and 1.62 along c, with a root mean square of 2.12. On their own k-mesh, these sums have 0.45 states per eV and atom at the Fermi level.", "The resistivity times λ is 27.0 × 10⁻¹⁶ Ω m² in the ab plane and 52.4 along c, with a harmonic mean of 32.2.", "The remaining notes are on the crystal's structure and ground state.", "Another structure of this formula, one built by analogy with a form of Mn₃As₂, in space group C2/m, lies 41 meV per atom below the crystal.", "A non-collinear magnetic order, of which none was calculated, is likely to be lower.", "In its magnetic order, a distortion strains the crystal by up to 2.9% and shifts atoms by up to 0.04 Å, which is averaged out in the structure that is given."]}, "run_times": {"this_property": ["r²SCAN single point with band energies, 11 runs (20 atoms, 243 k-points, spin-polarised): from 45 s (bands at 61 k-points) to 2.6 min (bands at 294 k-points) on 16 vCPUs (AMD EPYC), summing to 21 min.", "BoltzTraP2, band interpolation and Boltzmann transport, 4 runs (20 atoms, 20 bands): from 3 s (61 irreducible k-points) to 9 s (1,178 irreducible k-points) on 4 vCPUs (Intel Xeon), summing to 20 s.", "Together these used 5.5 vCPU-hours."]}}